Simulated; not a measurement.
{"fragment": "CHCHCC", "formula": "C4H2", "face": "η₂-CuAl(001)", "about": "Part of a network of reactions for the thermal atomic layer deposition of CuAl on itself. The slab was cut from the crystal at rev-vdW-DF2's lattice (a = 12.064, b = 4.085, c = 6.914 Å), and is 11.3 Å thick, with its lowest 70% of atoms held and Al and Cu outermost. That cell is monoclinic, with β = 124.9°. In rev-vdW-DF2 it had the lowest surface energy of 43 endings of 6 low-index faces that aren't polar, each in its smallest cell, at chemical potentials midway between those of the film's equilibria with its two neighbouring solids. In rev-vdW-DF2's tests of this slab with Cl, CO and an adatom, a finer k-mesh than the energies' moved an energy of adsorption by up to 0.02 eV (1.6%), a wider cell (where the site was the same) by 0.01 eV (1.1%), and more held layers by 0.05 eV (3.6%), where the percentages are of those energies' mean size. The film is taken to be this form of the crystal, though it may grow in another, or be amorphous.", "method": "Plane-wave PAW DFT. rev-vdW-DF2 made the structures and vibrations, from starts that learned potentials proposed, and r²SCAN+rVV10, optB88-vdW and RPBE are single points on those structures. optB88-vdW is close kin to rev-vdW-DF2, so their agreement shows little, and RPBE has no dispersion, so it binds large fragments too weakly. A star marks what is adsorbed. Each fragment is alone in its cell on a clean face, where a film that grows is crowded and rough. Energies are electronic, with no zero-point energy unless they say so. The slab is Al60Cu55, with its lowest 80 atoms held, in a cell of 1.23 nm² by 27.5 Å, with a dipole correction. Its k-mesh is 2×2 shifted for structures and 3×3 shifted for energies, which are extrapolated from a Gaussian smearing of 0.2 eV. Each energy had a search for lower electronic states. rev-vdW-DF2's also tested for a magnet, and the other methods have spin only where it found one. Free molecules and solids were relaxed in rev-vdW-DF2 too, in cells and meshes of their own, and each method has one cutoff for them and the slab. Atoms count as bonded within 1.22 times the sum of their covalent radii plus 0.1 Å, and hollows of different stacking aren't told apart. Wavenumbers are with the slab held still, so by the reduced mass the stretch of a bond to one of its atoms is too low, by up to about half where that atom is much the lighter.", "search": "The learned potential PET-MAD relaxed 112 starts, which were made by docking it at random sites. It then tried 64 changes to the lowest. Another learned potential relaxed 144 more starts. DFT relaxed 5 of the proposed structures.", "known_errors": ["Against 9 binding energies of H, O and small molecules on Ru, Rh and Ir, derived from measurements, the mean absolute error was 0.33 eV (29% of the mean size) in rev-vdW-DF2, 0.49 (43%) in r²SCAN+rVV10, 0.33 (29%) in optB88-vdW and 0.29 (25%) in RPBE. In rev-vdW-DF2, all of them were too strong. RPBE's error is mostly that of NH₃ and two alkanes, which it binds too weakly or not at all. In rev-vdW-DF2, 7 differences between them of over 0.2 eV (0.61 on average) were 25% off, and 100% had the right sign. So rev-vdW-DF2 missed our pass mark (0.2 eV and 25%, with differences under 50% off and 85% right in sign). Trends between faces are barely tested. No measured case had a halogen, a precursor or a large ligand, or was on Mo or a compound.", "A random 75 early fragments were searched again, about three times as hard and from another seed. In rev-vdW-DF2 that found a state over 0.1 eV lower (3% of a mean formation energy) in 6 of them, by at most 0.8 eV. The larger ones among them had had about 50 to 65 starts on PET-MAD, where later ones have 112."], "first_starts_that_became_something_else_on_PET-MAD": {"cyclo[CCCH(CH)]*": 1}, "formation_energy_eV": {"reaction": "4 CH4(g) → CHCHCC* + 7 H2(g)", "rev-vdW-DF2": 6.09, "r²SCAN+rVV10": 6.85, "optB88-vdW": 5.82, "RPBE": 7.02, "range": "1.20 eV, 19% of their mean size (1.03 eV without RPBE)", "signs": "agree"}, "in_rev-vdW-DF2": {"bonded": "C to 2 Al; C to 1 Al (×2)", "bonds_to_the_slab_Å": {"C1–Al(s)": [2.0, 2.3], "C2–Al(s)": [2.46], "C5–Al(s)": [2.0]}, "own_bonds_Å": {"C1–C2": 1.25, "C2–C3": 1.42, "C3–H4": 1.1, "C3–C5": 1.36, "C5–H6": 1.1}, "bader_charge_e": -1.76, "bader_charges_e": {"C1": -0.74, "C2": -0.47, "C3": 0.03, "H4": 0.04, "C5": -0.64, "H6": 0.01}, "work_function_eV": {"clean": 4.09, "with_it": 4.17}, "largest_move_of_a_slab_atom_Å": 0.44, "poses_and_their_eV_above_it_on_the_structures_mesh": [["C to 2 Al; C to 1 Al (×2)", 0.0], ["C to 2 Al and 2 Cu; C to 1 Al and 1 Cu; C to 2 Al", 0.09], ["C to 1 Al and 1 Cu; C to 1 Cu; C to 1 Al", 0.2], ["C to 2 Al and 2 Cu; C to 2 Al; C to 1 Al; C to 1 Al and 1 Cu", 0.3]], "structure_Å": "C1 0.00 0.00 1.54; C2 1.02 -0.28 2.22; C3 2.12 -0.97 2.78; H4 2.53 -0.63 3.73; C5 2.61 -2.04 2.08; H6 3.44 -2.58 2.56; Al(s) 1.58 0.88 0.13; Al(s) -1.42 -0.53 0.24; Al(s) 2.00 -2.66 0.29"}, "run_times": ["a search for a fragment's poses with the learned potential PET-MAD (121 atoms): 1,382 s on 16 vCPUs (Intel Xeon).", "relaxations with a learned potential, and not DFT (121 atoms): 16 s on one shared H100.", "rev-vdW-DF2 relaxation of a slab, 6 runs (115 to 121 atoms): 93 to 293 s each on 16 vCPUs (AMD EPYC, Intel Xeon).", "rev-vdW-DF2 single point on a slab, with a search for lower electronic states, 4 runs (115 to 121 atoms): 61 to 1,124 s each on 16 vCPUs (Intel Xeon).", "r²SCAN+rVV10 single point on a slab, with a search for lower electronic states, 2 runs (115 to 121 atoms): 171 to 233 s each on 16 vCPUs (AMD EPYC).", "optB88-vdW single point on a slab, with a search for lower electronic states, 2 runs (115 to 121 atoms): 50 to 266 s each on 16 vCPUs (AMD EPYC, Intel Xeon).", "RPBE single point on a slab, with a search for lower electronic states, 2 runs (115 to 121 atoms): 43 to 78 s each on 16 vCPUs (AMD EPYC, Intel Xeon).", "rev-vdW-DF2 force constants of an adsorbate by finite differences in the DFT code (121 atoms): 860 s on 16 vCPUs (AMD EPYC)."]}